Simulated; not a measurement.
{"formula": "MgF2", "space_group": "P4_2/mnm", "property": "vacancy", "of": {"defect": "F vacancy", "charge": 0}, "method": {"name": "r²SCAN supercell, relaxed in a fixed cell", "program": "dft", "known_error": "In 25 pure metals the vacancy's energy was 0.3 eV from the measured one on average and up to 1.1 eV off, and five vacancies other than O's in compounds with a gap were 0.2 to 1.1 eV too low; no alloy or metallic compound was checked, and of magnetic compounds only two oxides, whose O vacancies were 0.3 and 0.9 eV too high."}, "notes": ["It is in a supercell of 96 atoms that repeats every 11.1 Å.", "In the compound the chemical potential of F is at most its element's, and wherever it is lower, the vacancy costs less by as much.", "Only the neutral defect was calculated, though in a crystal with a gap a charged one may cost less.", "The remaining notes are on the crystal's structure and ground state.", "The gap of a halide in r²SCAN is typically 25 to 35% too narrow, by our tests."], "values": {"formation_energy_with_its_atom_put_in_its_element_eV": 7.3, "the_same_with_no_atom_moved_eV": 7.3, "element_as": "F₂ molecules", "change_of_net_moment_muB": 1.0}, "structure": {"cell": {"a": 4.622, "c": 3.047}, "sites": [["Mg", "2a", 0, 0, 0], ["F", "4f", 0.3029, 0.3029, 0]], "relaxed_in": "r²SCAN", "starting_structure": "a measured one from the Crystallography Open Database"}, "ground_state": {"method": "r²SCAN", "program": "dft", "energy_above_hull_meV_per_atom": 0, "magnetic_order": "none"}, "notes_on_the_results": {"notes": ["Relaxing moves the nearest atoms: 3 Mg by under 0.01 Å on average.", "The crystal's gap in r²SCAN is 8.07 eV, and the vacancy leaves 1.0 electrons in it, about 5.5 eV above the valence band, and 1.0 empty states in it, about 7.3 eV above the valence band.", "A learned potential (PET-OMat) gave DFT its first guess, and found no other low minimum by pushing the atoms around this vacancy."]}, "run_times": {"this_property": ["The learned potential PET-OMat, relaxations of a supercell with a vacancy (95 atoms, 1 defect position): 57 s on 16 vCPUs (AMD EPYC).", "r²SCAN relaxation in a fixed cell, 3 runs (2×2×2 k-mesh): from 54 s (96 atoms, 4 steps) to 2.9 min (95 atoms, spin-polarised, 4 steps) on 16 vCPUs (AMD EPYC), summing to 6.1 min.", "r²SCAN single point, 4 runs (95 atoms, spin-polarised): from 48 s (2×2×2 k-mesh) to 3.6 min (3×3×3 k-mesh) on 16 vCPUs (AMD EPYC), summing to 6.5 min.", "r²SCAN single point, 2 runs (6 atoms): 2 s (128 k-points) and 3 s (432 k-points) on 4 vCPUs.", "Together these used 3.6 vCPU-hours.", "Its runs, timed or not, include those on the perfect crystal, but not any shared ones behind its element's energy."]}}